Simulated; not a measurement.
{"formula": "Ti2GeSi3", "space_group": "C222_1", "property": "surface energy and work function", "of": {"face": "(1 3 0)", "termination": "Ti2GeSi3, with Ti2GeSi3 at 1.22 Å beneath it as cut"}, "method": {"name": "r²SCAN on a slab", "program": "dft", "known_error": "In our r²SCAN tests, work functions were 0.2 eV too low on average and up to 0.7 (37 faces of 16 crystals), and five elements' mean surface energies within 21% of measurement; compounds' are untested."}, "notes": ["The surface stress is rough: in our test on one face of a metal, it went from 0.8 to 1.9 N/m with the mesh and the thickness.", "The cut breaks 19.5 Ti–Si (2.57 to 2.82 Å), 8.3 Si–Si (2.51 to 2.82 Å), 8.3 Ti–Ge (2.57 to 2.80 Å), 8.3 Ti–Ti (3.22 to 3.24 Å) and 5.6 Ge–Si (2.73 to 2.82 Å) bonds per nm², for the two new faces together.", "The slab is bare and stoichiometric. A learned potential (PET-OMat) chose its cut and starting positions, from which r²SCAN relaxed it. A reconstruction may have been missed, and no other thickness was tried."], "structure": {"cell": {"a": 4.843, "b": 8.335, "c": 8.581}, "sites": [["Ti", "4a", 0.2472, 0, 0], ["Ti", "4b", 0, 0.751, 0.25], ["Ge", "4b", 0, 0.4146, 0.25], ["Si", "4b", 0, 0.0873, 0.25], ["Si", "8c", 0.244, 0.1638, 0.4968]], "relaxed_in": "r²SCAN", "starting_structure": "an ordered model of a disordered alloy, made by putting other elements into a structure from the Materials Project or the Crystallography Open Database and relaxing it with the learned potential PET-OMat", "slab": {"atoms": 60, "thickness_A": 12.0, "surface_cell": {"a": 8.37, "b": 8.58, "gamma": 90.0}}}, "values": {"surface_energy_J_per_m2": 1.74, "work_function_eV": 4.12, "tensile_surface_stress_averaged_over_directions_N_per_m": 1.2, "outer_atoms_move_out_from_slab_middle_A": {"Ge": 0.07, "Si": -0.1, "Ti": -0.07}}, "ground_state": {"method": "r²SCAN", "program": "dft", "energy_above_hull_meV_per_atom": 65, "magnetic_order": "none"}, "notes_on_the_results": {"notes": ["Another cut of this face gives 1.7 J/m²."]}, "run_times": {"this_property": ["The learned potential PET-OMat, first guess at the structure, which DFT may not use (12 atoms): 8 s on 4 vCPUs (Intel Xeon).", "The learned potential PET-OMat, screening and relaxations of candidate slabs, 4 runs (at most 112 atoms): from 37 s (1 face) to 4.9 min (16 faces) on 16 vCPUs, summing to 7.7 min.", "r²SCAN relaxation in a fixed cell, 4 runs (cell with vacuum, 6 steps): from 50 s (36 atoms, 40 k-points) to 92 s (60 atoms, 25 k-points) on 16 vCPUs (AMD EPYC), summing to 4.7 min.", "r²SCAN single point, 7 runs: from 21 s (12 atoms, 1,152 k-points) to 2.9 min (60 atoms, 49 k-points, cell with vacuum) on 16 vCPUs, summing to 7.8 min.", "Together these used 5.4 vCPU-hours.", "These runs were for 4 cuts of its faces together."]}}